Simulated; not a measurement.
{"formula": "YNi4Zn", "space_group": "F-43m", "property": "Bader charges", "method": {"name": "r²SCAN, with Bader's analysis of the density", "program": "our DFT code", "known_error": "In our tests on over 100 crystals, our DFT code's and VASP's mean charges of an element differed by 0.01 e in the median, and by about 0.3 e at most, in perchlorates, where our DFT code's match a calculation with all the electrons."}, "notes": ["A Bader charge is not an oxidation state: in a salt it's usually smaller, and in an alloy it also counts how the atoms share the space.", "Our own script averages the atoms' charges, and gives any maximum of the density on a bond between two like atoms of a non-metal or metalloid to those atoms.", "Electrons between the atoms, as in an electride, count as an atom's unless the density has a maximum there."], "values": {"mean_charges_e": {"Y": 1.61, "Ni": -0.43, "Zn": 0.11}, "mean_basin_volumes_Å3": {"Y": 13.3, "Ni": 13.2, "Zn": 14.1}}, "structure": {"cell": {"a": 6.848}, "sites": [["Y", "4a", 0, 0, 0], ["Ni", "16e", 0.6234, 0.6234, 0.6234], ["Zn", "4c", 0.25, 0.25, 0.25]], "relaxed_in": "r²SCAN", "starting_structure": "a calculated one from the Alexandria database"}, "ground_state": {"method": "r²SCAN", "program": "our DFT code", "energy_above_hull_meV_per_atom": 16, "magnetic_order": "none"}, "notes_on_the_results": {"notes": ["The remaining notes are on the crystal's structure and ground state.", "The crystal lies 16 meV per atom above another structure of this formula, one built by analogy with a form of TbNi₄Al, in space group Cmmm."]}, "run_times": {"this_property": ["Our DFT code, r²SCAN single point with Bader charges (6 atoms, 10×10×10 k-mesh): 14 s on 4 vCPUs (AMD EPYC)."]}}